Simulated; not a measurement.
{"formula": "In7Ga4", "space_group": "P-6m2", "property": "plasma frequency and Fermi velocity", "method": {"name": "r²SCAN", "program": "The DFT code and BoltzTraP2 26.3.1", "known_error": "In our tests on 28 metals, its plasma frequencies missed the measured ones by 13% in the median and were mostly too high, most of all in the magnets Fe and FeSn, at 1.7 and 2.6 times the measured."}, "notes": ["BoltzTraP2 interpolated the bands from 1144 irreducible k-points. The sums over the Fermi surface are at 300 K, without spin–orbit coupling. The plasma frequency is Drude's, unscreened. All electrons are taken to have one mean free path λ, which isn't calculated. Correlations that make electrons heavier are left out."], "structure": {"cell": {"a": 8.427, "c": 4.309}, "sites": [["In", "1a", 0, 0, 0], ["In", "3j", 0.5253, 0.4747, 0], ["In", "3k", 0.1775, 0.8225, 0.5], ["Ga", "1c", "1/3", "2/3", 0], ["Ga", "3k", 0.7873, 0.2127, 0.5]], "relaxed_in": "r²SCAN", "starting_structure": "a calculated one from the Alexandria database"}, "values": {"plasma_frequency_eV": 5.94, "rms_fermi_velocity_1e5_m_per_s": 8.68, "resistivity_times_mean_free_path_1e-16_ohm_m2": 13.1, "lowest_plasma_frequency_eV": 5.8, "highest_plasma_frequency_eV": 6.19, "resistivity_times_mean_free_path_along_best_axis_1e-16_ohm_m2": 11.7, "resistivity_times_mean_free_path_along_worst_axis_1e-16_ohm_m2": 13.9}, "ground_state": {"method": "r²SCAN", "program": "dft", "energy_above_hull_meV_per_atom": 76, "magnetic_order": "none"}, "notes_on_the_results": {"notes": ["The plasma frequency is 5.80 eV in the ab plane and 6.19 along c, with a root mean square of 5.94. On their own k-mesh, these sums have 0.43 states per eV and atom at the Fermi level.", "The resistivity times λ is 13.9 × 10⁻¹⁶ Ω m² in the ab plane and 11.7 along c, with a harmonic mean of 13.1."]}, "run_times": {"this_property": ["r²SCAN single point with band energies (11 atoms, 225 k-points, bands at 42 k-points): 26 s on 4 vCPUs (AMD EPYC).", "r²SCAN single point with band energies, 8 runs (11 atoms, 225 k-points): from 13 s (bands at 80 k-points) to 70 s (bands at 1,144 k-points) on 16 vCPUs (AMD EPYC), summing to 4.0 min.", "BoltzTraP2, band interpolation and Boltzmann transport, 5 runs (11 atoms): from 11 s (8 bands, 42 irreducible k-points) to 26 s (10 bands, 1,144 irreducible k-points) on 4 vCPUs (AMD EPYC), summing to 81 s.", "Together these used 71 vCPU-minutes."]}}